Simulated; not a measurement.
{"formula": "SrCaN", "space_group": "P2_1/m", "property": "optical response and colour of a metal", "method": {"name": "r²SCAN+rVV10", "program": "dft", "known_error": "In our tests on 21 metals, its reflectance near 633 nm missed the measured one by 4 percentage points in the median, but by 19 to 28 in copper, TiN and AuAl₂, and in an earlier test by 38 in VN."}, "notes": ["The spectrum is that of independent particles, without local fields or spin–orbit coupling. The free electrons' damping isn't calculated, but taken as 0.1 eV. The transitions between bands are smeared by 0.1 eV, and their lifetimes, which would smooth peaks and dips, are left out.", "A reflectance is a flat surface's at normal incidence, and the colour is that of its mirror reflection in daylight. They and ε are means over polarisations. The film is free-standing and has that mean ε, and the sunlight is AM1.5G. The sphere is far smaller than the wavelength, and a value for a range is a mean over photon energy.", "Local fields would change ε most for light polarised perpendicular to its layers.", "The lowest plasmon is taken as the first energy at which ε₁ rises through zero with an ε₂ under 2, or under 5 if that zero is sharp. The strongest peak of energy loss can lie far higher."], "structure": {"cell": {"a": 6.412, "b": 3.695, "c": 7.203, "beta": 110.77}, "sites": [["Sr", "2e", 0.0004, 0.25, 0.293], ["Ca", "2e", 0.4881, 0.25, 0.6801], ["N", "2e", 0.7402, 0.25, 0.4982]], "relaxed_in": "r²SCAN+rVV10", "starting_structure": "a calculated one from the Alexandria database"}, "values": {"unscreened_plasma_energy_of_free_electrons_eV": 2.68, "least_unscreened_plasma_energy_over_polarisations_eV": 0.92, "polarisation_of_plasmon_and_onset": "in the direction in which the crystal conducts best", "lowest_plasmon_eV": 1.37, "interband_onset_eV": 1.76, "width_of_clear_window_above_plasmon_eV": 0.39, "reflectance_percent": {"450 nm": 24, "550 nm": 20, "633 nm": 20, "650 nm": 19}, "permittivity_at_633_nm": {"ε1": 6.3, "ε2": 2.9}, "interband_ε2": {"0.5 eV": 0.24, "0.75 eV": 0.15, "1 eV": 0.17, "1.25 eV": 0.16, "1.5 eV": 0.3, "2 eV": 3.2, "3 eV": 5.1, "5 eV": 3.2}, "colour_CIELAB": {"L*": 52, "a*": 3, "b*": -6, "C*": 7}, "sunlight_absorbed_by_an_opaque_piece_percent": 69, "daylight_through_a_10_nm_film_percent": 64, "width_of_hyperbolic_range_eV": 0.93, "absorption_of_a_small_sphere_in_water_um2_per_um3": {"400 to 700 nm": 11, "700 to 1350 nm": 16}, "mean_interband_ε2_from_800_to_2500_nm": 0.18}, "ground_state": {"method": "r²SCAN+rVV10", "program": "dft", "energy_above_hull_meV_per_atom": 10, "magnetic_order": "none"}, "notes_on_the_results": {"notes": ["The free electrons' plasma energy is 2.68 eV (3.3 along b, 3.2 along a and 0.9 perpendicular to the ab plane). The plasmon is given for light polarised in the direction in which the crystal conducts best. With the transitions between bands, the lowest plasmon lies at 1.37 eV, where that polarisation's ε₁ rises through zero and ε₂, with the free electrons' part, is 0.45.", "Up to 8 eV, the mean ε₂ of the transitions between bands has local peaks of 5.7 at 2.8 eV, 4.3 at 4.3 eV and 2.7 at 7.1 eV. For light polarised in the direction in which the crystal conducts best, the ε₂ of the transitions between bands first reaches 1 at 1.76 eV. It stays under 1 from the plasmon up to 1.76 eV, which is a clear window of 0.39 eV.", "At 633 nm, by axis, ε is 3.3 + 2.3i along a, 3.7 + 2.1i along b and 12 + 4.2i perpendicular to the ab plane. Depending on the polarisation, the reflectance runs from 14 to 32%, a contrast of 18 points.", "Between 0.5 and 5 eV, a small sphere of it in water absorbs with its most prominent peak at 1.10 eV, where its cross-section for each volume is 85 μm² per μm³ and ε is −3.5 + 0.80i for the polarisation that absorbs most. The sphere's plasmon needs ε₁ near −3.5 and a small ε₂.", "From 0.39 eV to 1.32 eV the crystal is hyperbolic: ε₁ is negative for one polarisation and positive for another, and in both larger in size than ε₂. The loss matters least at 0.83 eV, where ε is −10 + 1.9i along b and 6.1 + 0.27i perpendicular to the ab plane. Its lower end is set by the positive ε₁, and just beyond it ε is 1.4 + 1.5i perpendicular to the ab plane. Its upper end is set by the negative ε₁, and just beyond it ε is −0.42 + 0.47i along b."]}, "run_times": {"this_property": ["r²SCAN+rVV10 single point with independent-particle optics (6 atoms, 360 k-points, 180-point k-mesh for the optics, 91 bands, k·p interpolation between the k-points): 61 s on 4 vCPUs (AMD EPYC)."]}}